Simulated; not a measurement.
{"formula": "C11H12O5S", "space_group": "P-1", "property": "band gap", "method": {"name": "HSE06, without phonons or spin–orbit coupling, but for the values that name the coupling", "program": "dft", "known_error": "In our tests on crystals of molecules or rare-gas atoms, HSE06's gap was 2 to 4.6 eV narrower than our G₀W₀'s and 3.8 narrower than one measured band gap, though 0.3 above one edge of absorption."}, "notes": ["Coordinates of k are in the reciprocal axes of the conventional cell."], "structure": {"cell": {"a": 5.074, "b": 10.367, "c": 10.84, "alpha": 97.56, "beta": 102.26, "gamma": 101.93}, "sites": [["C", "2i", 0.0345, 0.2025, 0.4239], ["C", "2i", 0.0449, 0.7199, 0.6816], ["C", "2i", 0.1232, 0.5051, 0.8255], ["C", "2i", 0.1292, 0.0518, 0.869], ["C", "2i", 0.1579, 0.4059, 0.8972], ["C", "2i", 0.2078, 0.883, 0.5437], ["C", "2i", 0.2121, 0.6234, 0.6452], ["C", "2i", 0.2545, 0.5199, 0.7256], ["C", "2i", 0.3284, 0.323, 0.8697], ["C", "2i", 0.4255, 0.4356, 0.6993], ["C", "2i", 0.463, 0.3366, 0.7711], ["H", "2i", -0.0083, 0.5705, 0.8467], ["H", "2i", 0.0791, 0.9317, 0.1415], ["H", "2i", 0.0514, 0.3902, 0.9724], ["H", "2i", 0.144, 0.3325, 0.296], ["H", "2i", 0.1641, 0.2697, 0.5108], ["H", "2i", 0.1588, 0.1358, 0.3927], ["H", "2i", 0.154, 0.9699, 0.9208], ["H", "2i", 0.1691, 0.786, 0.7716], ["H", "2i", 0.1825, 0.0336, 0.7771], ["H", "2i", 0.3413, 0.9501, 0.4062], ["H", "2i", 0.4041, 0.7289, 0.2488], ["H", "2i", 0.4736, 0.5527, 0.3787], ["O", "2i", 0.1746, 0.8863, 0.4206], ["O", "2i", 0.2975, 0.2315, 0.0819], ["O", "2i", 0.3124, 0.6306, 0.5526], ["O", "2i", 0.3507, 0.8228, 0.0318], ["O", "2i", 0.4146, 0.9499, 0.6264], ["S", "2i", 0.372, 0.1964, 0.9625]], "relaxed_in": "r²SCAN+rVV10", "starting_structure": "a measured one from the Crystallography Open Database"}, "values": {"band_gap_eV": 4.11, "gap_type": "direct", "valence_top_at": "zone-boundary point k = (0.5, 0, −0.5)", "conduction_bottom_at": "zone-boundary point k = (0.5, 0, −0.5)", "least_direct_gap_eV": 4.11, "band_gap_with_spin_orbit_eV": 4.11}, "ground_state": {"method": "r²SCAN+rVV10", "program": "dft", "energy_above_hull_meV_per_atom": 195, "band_gap_eV": 3.07, "magnetic_order": "none"}, "notes_on_the_results": {"notes": ["Spin–orbit coupling doesn't change the gap in r²SCAN on this structure, and so is taken not to change HSE06's.", "The remaining notes are on the crystal's structure and ground state.", "Its volume ends 5% smaller than in the measured structure from which it began. The calculation leaves out thermal and zero-point expansion."]}, "run_times": {"this_property": ["HSE06 single point with band energies (58 atoms, 12 k-points, bands at 4 k-points): 23 s on 16 vCPUs (Intel Xeon).", "r²SCAN single point, 2 runs (58 atoms): 5 s (20 k-points) and 16 s (84 k-points) on 16 vCPUs (Intel Xeon).", "r²SCAN single point with band energies, 2 runs (58 atoms, 20 k-points): 22 s (bands at 98 k-points) and 29 s (bands at 40 k-points) on 16 vCPUs (Intel Xeon).", "r²SCAN+SOC single point with band energies (58 atoms, 20 k-points, with a search for the band edges over many further k-points): 32 s on 16 vCPUs (Intel Xeon).", "Together these used 34 vCPU-minutes.", "Of these, the runs added for a study of the band edges with spin–orbit coupling (methods run: r²SCAN, r²SCAN+SOC) used 28 vCPU-minutes.", "A calculation may also rest on runs that weren't added for it."]}}